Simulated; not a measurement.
{"formula": "ZnInGaO4", "space_group": "R3m", "property": "point defect", "of": {"defect": "interstitial Fe"}, "method": {"name": "r²SCAN supercell at one k-point, searched from several starting structures in PBEsol, corrected for its size, and set against HSE06's band edges", "program": "VASP 6.6.1, with our DFT code for the band edges and the permittivity, and pydefect 0.10.1 for the correction", "known_error": "Twenty-nine levels of Ti to Cu, nearly all in tetrahedral semiconductors, were 0.2 eV from measured ones on average, but both in gaps of over 3.5 eV were 0.8 too high; formation energies were 0.5 eV off for Schottky and Frenkel pairs, nearly all in halides, and a like calculation of neutral oxygen vacancies was 0.8 eV off."}, "notes": ["Charges from +4 to 0 were calculated, in a supercell of 63 atoms whose images lie 9.9 Å apart. There, at one mean-value k-point, away from Γ, VASP relaxed 48 defect structures with PBEsol, and then, with r²SCAN, the best at each charge that the defect held. A relaxation stops, often at its first step in the second functional, once it is predicted to gain under 4 meV more in the first or 8 meV in the second, and that gain is counted. One that runs out of steps may have up to 50 meV left. The size correction (after Kumagai and Oba) uses a static permittivity of 9.4 to 13.0 by axis.", "Only its likeliest places were calculated, so a lower one may have been missed. Only the nearest neighbours are listed, so longer bonds may be left out.", "The remaining notes are on the crystal's structure and ground state.", "The gap of an oxide of Zn, Cd, In or tetravalent Sn in r²SCAN is often half the real one."], "caution": "Some of these results are doubtful; see the notes after them.", "structure": {"cell": {"a": 3.311, "c": 25.764}, "sites": [["Zn", "3a", 0, 0, 0], ["In", "3a", 0, 0, 0.2157], ["Ga", "3a", 0, 0, 0.4316], ["O", "3a", 0, 0, 0.0977], ["O", "3a", 0, 0, 0.3553], ["O", "3a", 0, 0, 0.5074], ["O", "3a", 0, 0, 0.9235]], "relaxed_in": "r²SCAN", "starting_structure": "a calculated one from the Materials Project"}, "values": {"stable_charges": null, "transition_levels": null, "formation_energy_with_fermi_level_at_valence_band_top_eV": null, "formation_energy_with_fermi_level_in_mid_gap_eV": null}, "ground_state": {"method": "r²SCAN", "program": "our DFT code", "energy_above_hull_meV_per_atom": 22, "magnetic_order": "none"}, "notes_on_the_results": {"notes": ["The band edges are HSE06's, by our DFT code, 3.0 eV apart. Aligned by the mean electrostatic potential, HSE06's valence-band top lies 0.96 eV below r²SCAN's, and its conduction-band bottom 0.29 eV above r²SCAN's, whose gap is 1.76 eV with the supercell's settings. Unless it is said below, a deep level stays put while those edges move, so its depth changes by that edge's shift.", "The defect's levels aren't settled, since at a charge of 0 a run didn't finish or didn't settle.", "The study goes on without counting those runs of the defect, so none of the numbers below is settled. As the Fermi level rises through the gap, the defect's charge goes from +3 to +2, then +1, then 0. (+3/+2) lies 1.55 eV above the valence-band top and 1.46 eV below the conduction-band bottom. (+2/+1) isn't settled: at a charge of +1, a further electron may well be held like the one before it, but this method can't show by how much. (+1/0) isn't settled: at a charge of +1, a further electron may well be held like the one before it, but this method can't show by how much. It isn't known whether the defect can turn negative.", "At a charge of +2, with four unpaired electrons and 90% of the atoms' spin on one Fe, it has 6 O at 2.00 to 2.35 Å and 3 Zn at 2.39 to 2.42 Å. At a charge of +3, with five unpaired electrons and 82% of the atoms' spin on one Fe, it has 6 O at 1.96 to 2.27 Å.", "Formation energy, not settled: 0.60 eV with the Fermi level in mid-gap (−3.91 eV at the valence-band top and 3.51 eV or less at the conduction-band bottom), under the conditions of growth that favour the defect most, with a chemical potential, counted from the element at 0 K, of 0.00 eV for Fe, in equilibrium with elemental Fe. Where the energy is below zero, the defect would form until it had moved the Fermi level.", "At a charge of +2 the defect can capture a hole from the valence-band top, which frees 1.55 eV. Its luminescence isn't settled, since its levels aren't, so these numbers are only for information. The atoms then move, by 1.9 amu^½ Å in mass-weighted distance, and give 0.80 eV to phonons, so the emission peaks at 0.74 eV. Of that relaxation, 0.37 eV is the correction for the cell's size, mostly for the ions' polarisation beyond it. The motion and its forces are only those within the cell. By the forces that set off that motion, the phonons' mean energy is 56 meV, and so the Huang–Rhys factor is 14. That makes the band 0.50 eV wide at half its height in the cold, and 0.56 eV at 300 K. The two states' parabolas cross 0.17 eV up, which is the classical barrier to capture without light. Any error in HSE06's gap passes into these energies.", "At a charge of 0 at least one starting structure didn't settle, or rearranged the whole cell, and is left out. Where Fe has a partly filled d or f shell, its levels are less sure, since r²SCAN misplaces such a shell.", "These further numbers aren't settled. By r²SCAN's own states, at +4, +3, +2, +1 and 0, (+2/+1) lies 0.02 eV inside the conduction band, and (+1/0) lies 2.25 eV inside the conduction band. A level so far inside a band says little of the defect, since one of its two states is then far from the lowest at its charge.", "No functional gave this defect settled charges or levels, so there are none to compare.", "Across a series of dopants between the atoms in this crystal, r²SCAN, HSE06 and DD-RSH-CAM agree on the trend of the levels that all three give as values. Among 9 dopants, 10 pairs of those levels have the same charges and lie at least 5% of the gap apart in some functional, and all three put 10 of these pairs in the same order. That leaves out any level that one of them doesn't settle, on which they may agree less. On whether a dopant can turn positive, negative, both or neither anywhere in the gap, they agree for 8 of the 9 whose stable charges all three give."]}, "run_times": {"this_property": ["Our DFT code, r²SCAN single point (7 atoms, 121 k-points): 4 s on 4 vCPUs (AMD EPYC).", "Our DFT code, HSE06 single point with band energies (7 atoms, 121 k-points, bands at 3 k-points): 31 s on 16 vCPUs (AMD EPYC).", "Our DFT code, r²SCAN single point with band energies (7 atoms, 432 k-points, bands at 4 k-points): 5 s on 4 vCPUs (AMD EPYC).", "Our DFT code, r²SCAN DFPT Γ-point phonons, permittivity and Born charges with their ground state (7 atoms, 256 k-points, further k-points of its own for the field's response): 15 s on 16 vCPUs (AMD EPYC).", "pydefect, finite-size charge corrections, 43 runs: 1 to 3 s each on 4 vCPUs, summing to 1.7 min.", "Its runs, timed or not, include those on the perfect crystal, and any on an element, but not those behind its hull of competing phases."]}}